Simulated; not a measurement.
{"formula": "Cs3Yb(SO4)3", "space_group": "Cc", "property": "refractive index and optical absorption", "method": {"name": "r²SCAN by independent particles, moved to HSE06's gap, without excitons, local fields, phonons or spin–orbit coupling", "program": "dft", "known_error": "We have no test on compounds of ytterbium, and in our tests on 54 other crystals with direct gaps over 1.2 eV, it missed the refractive index measured below the gap by 3% on average."}, "notes": ["Spin–orbit coupling, which is left out, splits a partly filled f shell, and may change the gap and this spectrum markedly.", "The onsets share the error of HSE06's gap. We have no test on such magnets, and in our tests on 44 magnetic insulators of 3d metals HSE06 missed the measured gap by 0.7 eV on average.", "Coordinates of k are in the reciprocal axes of the conventional cell.", "The remaining notes are on the crystal's structure and ground state.", "r²SCAN binds trivalent Yb too weakly, by about 0.6 eV for each Yb atom beyond its usual error, and divalent YbCl₂ by 0.4, in our tests against measurement. It also puts Yb's filled 4f levels too high, which narrows the gap of a compound of divalent Yb or closes it.", "Beside the open 4f shell of trivalent Ce, Eu or Yb, the gap in r²SCAN usually opens at the 4f levels, and was 4 to 8 times too narrow in our tests on five oxides.", "With spin–orbit coupling a gap in r²SCAN is usually too narrow, so it needn't be nearer the real one than the gap without.", "r²SCAN can choose the wrong magnetic order, or give one to a crystal that really has none."], "caution": "Some of these results are doubtful; see the notes after them.", "structure": {"cell": {"a": 11.281, "b": 16.191, "c": 9.538, "beta": 124.26}, "sites": [["Cs", "4a", 0, 0.0674, 0], ["Cs", "4a", 0.0869, 0.2364, 0.3932], ["Cs", "4a", 0.2842, 0.3047, 0.0227], ["Yb", "4a", 0.4546, 0.0006, 0.1895], ["S", "4a", 0.2173, 0.4416, 0.6044], ["S", "4a", 0.2396, 0.1023, 0.7931], ["S", "4a", 0.41, 0.1597, 0.4043], ["O", "4a", 0.083, 0.1088, 0.6927], ["O", "4a", 0.109, 0.4269, 0.4184], ["O", "4a", 0.1352, 0.4559, 0.6828], ["O", "4a", 0.2611, 0.1705, 0.2613], ["O", "4a", 0.2799, 0.0355, 0.718], ["O", "4a", 0.2921, 0.0756, 0.9696], ["O", "4a", 0.3037, 0.4857, 0.1285], ["O", "4a", 0.3049, 0.3672, 0.6784], ["O", "4a", 0.3076, 0.1801, 0.7985], ["O", "4a", 0.4143, 0.1133, 0.5432], ["O", "4a", 0.4844, 0.2386, 0.4705], ["O", "4a", 0.4895, 0.1089, 0.3509]], "relaxed_in": "r²SCAN", "starting_structure": "a calculated one from the Materials Project"}, "values": {"refractive_index_at_long_wavelengths": 1.51, "electronic_permittivity": 2.29, "refractive_index_at_589_nm": 1.52, "birefringence_at_long_wavelengths": 0.005, "birefringence_at_589_nm": 0.006, "abbe_number": 69, "onset_of_direct_absorption_at_1_per_μm_eV": 4.45, "onset_above_band_gap_eV": 0.05, "onset_of_direct_absorption_at_10_per_μm_eV": 4.71, "direct_absorption_at_589_nm_per_μm": 0, "efficiency_of_an_ideal_solar_cell_0.5_μm_thick_by_direct_absorption_percent": 0.0}, "ground_state": {"method": "r²SCAN", "program": "dft", "energy_above_hull_meV_per_atom": 0, "magnetic_order": "antiferromagnetic", "kind_of_order_is_decided_in_this_method": false}, "notes_on_the_results": {"notes": ["The shift to HSE06's gap, of 3.43 eV, is probably set by d or f levels. It would then be false for the other transitions, and this spectrum far from the real one.", "Every transition is moved up by 3.43 eV, which makes the least direct gap 4.40 eV, as in HSE06. That is also its band gap.", "The transition across r²SCAN's least direct gap, at the zone-boundary point k = (0.5, 0.5, −0.5), is forbidden or nearly so: its Kane energy 2|p|²/m is under 0.01 eV. No transition at that point up to 3.0 eV higher has a mean Kane energy of 1 eV.", "The polarisations' onsets lie close together: their spread, from where one reaches 1 per μm to where all do, is 0.04 eV.", "Up to 11 eV, the mean ε₂, smoothed by 0.1 eV, has a peak of 0.50 at 4.7 eV.", "The shift exceeds the gap that it corrects, so the strength of the absorption near the edge is uncertain. Where that absorption is strong, the index is uncertain too, even at long wavelengths. In a magnet one shift for all transitions is crude, and those within an ion's own shell, which colour many such crystals, are missing. r²SCAN misplaces the f levels of Yb, so the transitions from or to them are unreliable.", "The remaining notes are on the crystal's structure and ground state.", "The crystal's relaxation began in space group R3c with 38 atoms in the primitive cell, and didn't keep that symmetry.", "The magnetic order is undecided, since the lowest states are too close to rank with confidence.", "The gap depends on the order: in r²SCAN and on the same k-points, another state, with a net moment of 1.0 μB per formula unit, has a gap that is 0.06 eV narrower.", "The ground state's band edges weren't searched for again with spin–orbit coupling, so its gap with that may be too wide."]}, "run_times": {"this_property": ["HSE06 single point with band energies (38 atoms, 2×2×2 k-mesh, bands at 2 k-points, spin-polarised): 33 min on 32 vCPUs (AMD EPYC).", "r²SCAN single point with independent-particle optics, with its SCF unconverged (38 atoms, 60 k-points, 150 empty bands, spin-polarised): 20 min on 16 vCPUs (AMD EPYC).", "r²SCAN single point with independent-particle optics (38 atoms, 60 k-points, 150 empty bands, k·p interpolation between the k-points, spin-polarised): 40 min on 32 vCPUs (Intel Xeon).", "r²SCAN single point with independent-particle optics (38 atoms, 60 k-points, 1 k-point for the optics, 62 empty bands, spin-polarised): 14 min on 16 vCPUs (AMD EPYC).", "Together these used 47 vCPU-hours."]}}